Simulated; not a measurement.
{"formula": "Ca(OH)2", "space_group": "P-3m1", "property": "the elastic constants, and the bulk, shear and Young's moduli", "method": {"name": "small strains, starting from the crystal as relaxed in PBEsol", "program": "our DFT code", "run_in": "PBEsol", "as_run": ["Our DFT code strained the relaxed crystal, in PBEsol."], "by_quantity": ["bulk modulus: PBEsol, Hill's mean"], "in_general": "The cell is strained slightly along each independent direction, its atoms are relaxed, and the elastic constants are read from the stresses, in the ground state's own method and magnetic order. The moduli are Hill's means for a dense polycrystal at 0 K. They say how a perfect crystal gives at first, and nothing of when it yields or breaks. Our DFT code, VASP or ABINIT gives the forces and stresses, and our own scripts fit the constants to them. Outside our DFT code they also relax the atoms, and they correct VASP's stress for its cutoff."}, "notes": ["Our DFT code strained the relaxed crystal, in PBEsol."], "caution": "Some of these results are doubtful; see the notes after them.", "structure": {"cell": {"a": 3.561, "c": 4.766}, "sites": [["Ca", "1a", 0, 0, 0], ["O", "2d", "1/3", "2/3", 0.2389], ["H", "2d", "1/3", "2/3", 0.4434]], "relaxed_in": "PBEsol", "starting_structure": "a measured one from the Crystallography Open Database"}, "values": {"bulk_modulus_in_GPa": 39, "shear_modulus_in_GPa": 21, "Young's_modulus_in_GPa": 54}, "notes_on_the_results": {"notes": ["Elastic constants in GPa (atoms relaxed under strains of about 1%, x along a and y in the plane of a and b): C₁₁ = 107, C₁₂ = 34.9, C₁₃ = 12.1, C₃₃ = 48.8, C₄₄ = 10.5, C₁₄ = 1.3.", "A polycrystal, by Hill's mean: bulk modulus 38.6 GPa, shear modulus 21.3 GPa, Young's modulus 54.0 GPa, Poisson's ratio 0.27. The crystal is so anisotropic that the mean is only a rough guide, since Reuss's and Voigt's bounds put the shear modulus between 17.6 and 25.0 GPa."]}, "run_times": {"this_calculation": ["Our DFT code, PBEsol relaxation in a fixed cell for the elastic constants, 5 runs (5 atoms, 384 k-points): from 1 s (1 step) to 7 s (5 steps) on 4 vCPUs (Intel Xeon), summing to 27 s."]}}